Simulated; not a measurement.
{"formula": "La3Ti2O7", "space_group": "I4/mmm", "property": "surface energy and work function", "of": {"face": "(1 0 2)", "termination": "TiO2, with La at 0.23 Å beneath it as cut"}, "method": {"name": "r²SCAN on a slab", "program": "dft", "known_error": "In our r²SCAN tests on four faces of Fe and Ni, work functions were 0.25 to 1.0 eV too low, and Fe's mean surface energy matched measurement; other magnets' are untested."}, "notes": ["The slab was started in the crystal's magnetic order, and no other was tried at the face.", "The surface stress is rough: in our test on one face of a metal, it went from 0.8 to 1.9 N/m with the mesh and the thickness.", "The moments are sizes, for each element's outermost atoms, however deep those lie. Each is within a sphere whose radius is about 0.4 of its atom's shortest bond, so a change in that bond at the face changes the value by that alone.", "The cut breaks 27.8 La–O (2.66 to 2.80 Å) and 7.0 Ti–O (1.96 to 2.15 Å) bonds per nm², for the two new faces together.", "The slab's atoms weren't shaken in DFT, so any distortion that orders the orbitals at the face may have been missed. In our tests with a U on six faces whose ions have a choice of orbitals, shaking lowered two surface energies, by 12 and 23%.", "The slab is bare and stoichiometric. A learned potential (PET-OMat) chose its cut and starting positions, from which r²SCAN relaxed it. A reconstruction may have been missed, and no other thickness was tried.", "The remaining notes are on the crystal's structure and ground state.", "Without a U, r²SCAN can turn an insulating oxide or halide with moments into a metal.", "r²SCAN can give a metal moments that are too large, or that the real one lacks, and can choose the wrong order."], "caution": "Some of these results are doubtful; see the notes after them.", "structure": {"cell": {"a": 3.924, "c": 20.527}, "sites": [["La", "2a", 0, 0, 0], ["La", "4e", 0, 0, 0.1846], ["Ti", "4e", 0, 0, 0.4032], ["O", "2b", 0, 0, 0.5], ["O", "4e", 0, 0, 0.2984], ["O", "8g", 0, 0.5, 0.0973]], "relaxed_in": "r²SCAN", "starting_structure": "a calculated one from the Alexandria database", "slab": {"atoms": 72, "thickness_A": 11.0, "surface_cell": {"a": 3.92, "b": 21.98, "gamma": 90.0}}}, "values": {"surface_energy_J_per_m2": 0.95, "work_function_eV": 2.55, "tensile_surface_stress_averaged_over_directions_N_per_m": 0.5, "outer_atoms_move_out_from_slab_middle_A": {"Ti": -0.48, "O": -0.4}, "moment_within_spheres_of_topmost_atoms_μB": {"Ti": 0.05}, "their_moment_within_spheres_in_the_crystal_μB": {"Ti": 0.43}}, "ground_state": {"method": "r²SCAN", "program": "dft", "energy_above_hull_meV_per_atom": 73, "magnetic_order": "antiferromagnetic"}, "notes_on_the_results": {"notes": ["Those differ slightly, which adds to the error of any difference between the runs, and can by itself fail a check.", "Relaxing moves O atoms by up to 1.4 Å, so the values are of a face that has rearranged, and may no longer end as it was cut.", "In r²SCAN+U (U = 1.4 eV on Ti) the crystal is a metal. Here it's relaxed and cut without the U, which our slabs keep only for closed shells, or for magnets with a clear gap. The slab's d or f electrons may still have settled in other orbitals than the crystal's, which isn't checked directly."]}, "run_times": {"this_property": ["The learned potential PET-OMat, first guess at the structure, which DFT may not use (12 atoms): 7 s on 4 vCPUs (Intel Xeon).", "The learned potential PET-OMat, screening and relaxations of candidate slabs, 4 runs: from 88 s (at most 96 atoms, 1 face) to 7.1 min (at most 96 atoms, 13 faces) on 16 vCPUs (AMD EPYC), summing to 15 min.", "r²SCAN relaxation in a fixed cell, 3 runs (spin-polarised, cell with vacuum): from 4.8 min (48 atoms, 50 k-points, 6 steps) to 17 min (72 atoms, 20 k-points, 8 steps) on 16 vCPUs (AMD EPYC), summing to 34 min.", "r²SCAN single point, 9 runs (spin-polarised): from 68 s (12 atoms, 1,372 k-points) to 12 min (72 atoms, 42 k-points, cell with vacuum) on 16 vCPUs, summing to 47 min.", "r²SCAN relaxation in a fixed cell, 2 runs (spin-polarised, cell with vacuum): 9.8 min (24 atoms, 100 k-points, 5 steps) and 39 min (36 atoms, 40 k-points, 11 steps) on 16 vCPUs (AMD EPYC).", "r²SCAN single point (24 atoms, 196 k-points, spin-polarised, cell with vacuum): 5.5 min on 16 vCPUs (Intel Xeon).", "Together these used 40 vCPU-hours.", "These runs were for 5 cuts of its faces together."]}}